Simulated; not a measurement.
{"formula": "Ca2Pd3AuSi4", "space_group": "P-4m2", "property": "optical response and colour of a metal", "method": {"name": "r²SCAN", "program": "dft", "known_error": "In our tests on 21 metals, its reflectance near 633 nm missed the measured one by 4 percentage points in the median, but by 19 to 28 in copper, TiN and AuAl₂, and in an earlier test by 38 in VN."}, "notes": ["The spectrum is that of independent particles, without local fields or spin–orbit coupling. The free electrons' damping isn't calculated, but taken as 0.1 eV. The transitions between bands are smeared by 0.1 eV, and their lifetimes, which would smooth peaks and dips, are left out.", "A reflectance is a flat surface's at normal incidence, and the colour is that of its mirror reflection in daylight. They and ε are means over polarisations. The film is free-standing and has that mean ε, and the sunlight is AM1.5G. The sphere is far smaller than the wavelength, and a value for a range is a mean over photon energy.", "The lowest plasmon is taken as the first energy at which ε₁ rises through zero with an ε₂ under 2, or under 5 if that zero is sharp. The strongest peak of energy loss can lie far higher. Over 8 eV ε₁ often grazes zero, so the plasmon can be many eV wide, and another zero could have counted. Its energy hasn't been tested against measurement."], "structure": {"cell": {"a": 4.238, "c": 9.869}, "sites": [["Ca", "2g", 0, 0.5, 0.2484], ["Pd", "1a", 0, 0, 0], ["Pd", "1b", 0.5, 0.5, 0], ["Pd", "1c", 0.5, 0.5, 0.5], ["Au", "1d", 0, 0, 0.5], ["Si", "2g", 0, 0.5, 0.6349], ["Si", "2g", 0, 0.5, 0.8745]], "relaxed_in": "r²SCAN", "starting_structure": "a calculated one, made by putting other elements into a structure from the Materials Project or the Crystallography Open Database and relaxing it with the learned potential PET-OMat"}, "values": {"unscreened_plasma_energy_of_free_electrons_eV": 5.0, "polarisation_of_plasmon_and_onset": "none, as they are those of the mean ε", "lowest_plasmon_eV": 14.32, "interband_onset_eV": null, "reflectance_percent": {"450 nm": 42, "550 nm": 53, "633 nm": 63, "650 nm": 63}, "permittivity_at_633_nm": {"ε1": -8.7, "ε2": 12}, "interband_ε2": {"0.5 eV": 52, "0.75 eV": 33, "1 eV": 23, "1.25 eV": 20, "1.5 eV": 17, "2 eV": 11, "3 eV": 8.0, "5 eV": 6.5}, "plasmonic_quality_−ε1/ε2_at_633_nm": 0.71, "colour_CIELAB": {"L*": 79, "a*": 4, "b*": 13, "C*": 14}, "sunlight_absorbed_by_an_opaque_piece_percent": 37, "daylight_through_a_10_nm_film_percent": 44, "width_of_hyperbolic_range_eV": 0.0, "absorption_of_a_small_sphere_in_water_um2_per_um3": {"400 to 700 nm": 29, "700 to 1350 nm": 6.0}, "mean_interband_ε2_from_800_to_2500_nm": 27}, "ground_state": {"method": "r²SCAN", "program": "dft", "energy_above_hull_meV_per_atom": 1, "magnetic_order": "none"}, "notes_on_the_results": {"notes": ["The DFT code found the electrons' ground state again for the spectrum, with its own PAW datasets, at the structure that an earlier build had relaxed. The spectrum's ε₁ includes, at each photon energy, the part from the empty bands above those that are summed, and from the atoms' cores where their datasets allow that.", "The mean ε₁ first rises through zero at 2.70 eV, but with an ε₂ of 6.4 that is too damped to count as a plasmon. The lowest zero that is sharp, or has little loss, is the plasmon at 14.32 eV.", "Up to 8 eV, the mean ε₂ of the transitions between bands has a local peak of 8.6 at 3.2 eV. It is already over 1 at 0.3 eV, the lowest energy that is looked at, so no onset is given. A clear window, in which it stays under 1 just above the plasmon, is looked for only where the plasmon lies under 5 eV.", "At 633 nm, by axis, ε is −6.3 + 13i across c and −14 + 11i along c. Depending on the polarisation, it reflects 58% across c and 73% along c, a contrast of 15 points.", "Between 0.5 and 5 eV, a small sphere of it in water absorbs with its most prominent peak at 2.79 eV, where its cross-section for each volume is 46 μm² per μm³ and ε is −3.3 + 3.3i for the polarisation that absorbs most. By 5 eV that cross-section has risen further, to 62. The sphere's plasmon needs ε₁ near −3.5 and a small ε₂.", "From 5.35 eV to 6.55 eV, ε₁ is negative for one polarisation and positive for another, and that is the widest of several such stretches. But to count as hyperbolic it has to be larger in size than ε₂ in both, and no such range is 0.05 eV wide. Within that stretch it comes nearest at 6.08 eV, where ε is −0.54 + 5.5i across c and 0.96 + 6.3i along c.", "ε₁ only grazes zero at the plasmon of 14.32 eV, so a small change in ε₁ would remove that crossing. At energies just above the plasmon it stays under 0.02, and it turns negative again at 14.50 eV. Its widest positive stretch after that is from 15.77 eV to the spectrum's end, at 24.00 eV."]}, "run_times": {"this_property": ["r²SCAN single point with independent-particle optics (10 atoms, 300 k-points, 81 empty bands, k·p interpolation between 75 of the k-points): 82 s on 16 vCPUs (Intel Xeon)."]}}